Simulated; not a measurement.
{"formula": "Ba2Hf3O8", "space_group": "C2/m", "property": "surface energy and band edges", "of": {"face": "(3 1 -1)", "termination": "O, with O at 0.19 Å and Hf at 0.49 Å beneath it as cut"}, "method": {"name": "r²SCAN on a slab, with HSE06 for the band edges that are marked so", "program": "dft", "known_error": "In our tests on ten faces, ionisation energies were on average 0.4 eV off in HSE06 and 0.8 in r²SCAN, and up to 1.1 and 1.7 too low (MgO), and seven faces' affinities 0.3 and 0.4 eV off on average, and up to 0.9 and 1.2; the surface energy is untested."}, "notes": ["The band edges are the crystal's own, and leave out the face's states in the gap.", "The cut breaks 6.2 Ba–O (2.62 to 2.83 Å) and 6.2 Hf–O (2.08 to 2.23 Å) bonds per nm², for the two new faces together.", "The slab is bare and stoichiometric. A learned potential (PET-OMat) chose its cut and starting positions, from which r²SCAN relaxed it, with its middle held. A reconstruction may have been missed.", "The values leave out spin–orbit coupling.", "The remaining notes are on the crystal's structure and ground state.", "The gap in r²SCAN is typically 20 to 30% too narrow, by our tests."], "structure": {"cell": {"a": 12.556, "b": 6.561, "c": 5.521, "beta": 110.33}, "sites": [["Ba", "4i", 0.2811, 0, 0.8343], ["Hf", "2a", 0, 0, 0], ["Hf", "4h", 0, 0.2616, 0.5], ["O", "4i", 0.0907, 0, 0.402], ["O", "4i", 0.3995, 0, 0.5268], ["O", "8j", 0.0947, 0.2153, 0.8855]], "relaxed_in": "r²SCAN", "starting_structure": "a calculated one from the Alexandria database", "slab": {"atoms": 78, "thickness_A": 19.9, "surface_cell": {"a": 7.52, "b": 8.57, "gamma": 87.3}}}, "values": {"surface_energy_J_per_m2": 0.73, "ionisation_energy_eV": 6.16, "electron_affinity_eV": 1.48, "ionisation_energy_hse06_eV": 6.88, "electron_affinity_hse06_eV": 1.17, "gap_at_face_eV": 4.57, "empty_surface_states_below_conduction_bottom_eV": 0.11, "tensile_surface_stress_averaged_over_directions_N_per_m": 0.3, "outer_atoms_move_out_from_slab_middle_A": {"O": -0.11}}, "ground_state": {"method": "r²SCAN", "program": "dft", "energy_above_hull_meV_per_atom": 104, "magnetic_order": "none"}, "run_times": {"this_property": ["The learned potential PET-OMat, first guess at the structure, which DFT may not use (13 atoms): 9 s on 4 vCPUs (Intel Xeon).", "The learned potential PET-OMat, screening and relaxations of candidate slabs, 3 runs (at most 128 atoms): from 44 s (1 face) to 6.5 min (15 faces) on 16 vCPUs, summing to 8.3 min.", "r²SCAN relaxation in a fixed cell (26 atoms, 9 k-points, cell with vacuum, 5 steps): 51 s on 4 vCPUs (Intel Xeon Platinum 8488C).", "r²SCAN single point, 3 runs: from 8 s (13 atoms, 80 k-points) to 53 s (26 atoms, 16 k-points, cell with vacuum) on 4 vCPUs, summing to 71 s.", "r²SCAN relaxation in a fixed cell, 5 runs (cell with vacuum): from 17 s (26 atoms, 9 k-points, 5 steps) to 91 s (78 atoms, 6 k-points, 6 steps) on 16 vCPUs, summing to 3.5 min.", "r²SCAN single point, 6 runs (cell with vacuum): from 9 s (26 atoms, 12 k-points) to 59 s (78 atoms, 9 k-points) on 16 vCPUs, summing to 2.3 min.", "r²SCAN single point, 3 runs: from 13 s (13 atoms, 60 k-points) to 31 s (26 atoms, 6 k-points, cell with vacuum) on 4 vCPUs (Intel Xeon), summing to 71 s.", "r²SCAN single point with band energies, 3 runs (cell with vacuum): from 26 s (39 atoms, 16 k-points, bands at 22 k-points) to 92 s (78 atoms, 9 k-points, bands at 20 k-points) on 16 vCPUs, summing to 3.4 min.", "r²SCAN single point with band energies, 2 runs (13 atoms, bands at 1 k-point): 7 s (30 k-points) and 8 s (32 k-points) on 4 vCPUs (AMD EPYC).", "HSE06 single point with band energies (13 atoms, 30 k-points, bands at 5 k-points): 15 s on 16 vCPUs (AMD EPYC).", "HSE06 single point, 3 runs (cell with vacuum): from 43 s (26 atoms, 6 k-points) to 2.8 min (52 atoms, 4 k-points) on 16 vCPUs (Intel Xeon), summing to 4.5 min.", "Together these used 6.2 vCPU-hours.", "These runs were for 3 cuts of its faces together."]}}